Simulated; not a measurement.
{"formula": "CuInS2", "space_group": "I-42d", "property": "the elastic constants, and the bulk, shear and Young's moduli, in a hybrid", "method": {"name": "small strains in a hybrid, starting from the crystal as relaxed in HSEsol", "program": "dft", "run_in": "HSEsol", "as_run": ["The DFT code strained the relaxed crystal in HSEsol. Its stresses are corrected for a coarse k-mesh by runs of r²SCAN."], "in_general": "The crystal is strained slightly along each independent direction, in the hybrid that relaxed it and its own magnetic order. Each cell's atoms are relaxed on a coarse k-mesh, and r²SCAN's change of stress on a fine one corrects for that, except in a magnetic or correlated insulator, or where a strain nearly closes r²SCAN's gap. The moduli are Hill's means at 0 K. The DFT code relaxes the crystal and each strained cell's atoms, and gives the stresses. Our own scripts combine them and fit the constants."}, "notes": ["The DFT code strained the relaxed crystal in HSEsol. Its stresses are corrected for a coarse k-mesh by runs of r²SCAN."], "values": {"bulk_modulus_in_GPa": 76, "shear_modulus_in_GPa": 28, "Young's_modulus_in_GPa": 76}, "structure": {"cell": {"a": 5.481, "c": 11.068}, "sites": [["Cu", "4a", 0, 0, 0], ["In", "4b", 0, 0, 0.5], ["S", "8d", 0.226, 0.25, 0.125]], "relaxed_in": "HSEsol", "starting_structure": "a measured one from the Crystallography Open Database"}, "notes_on_the_results": {"notes": ["Elastic constants in GPa (atoms relaxed under strains of about 1%, x along a and y in the plane of a and b): C₁₁ = 97.4, C₁₂ = 64.4, C₁₃ = 65.9, C₃₃ = 101, C₄₄ = 41.3, C₆₆ = 39.2.", "A polycrystal, by Hill's mean: bulk modulus 76.5 GPa, shear modulus 28.4 GPa, Young's modulus 75.8 GPa, Poisson's ratio 0.33.", "Held at the hybrid's lattice and not its own, and with its atoms relaxed, r²SCAN gives a bulk modulus of 81.1 GPa and a shear modulus of 26.7 GPa."]}, "run_times": {"this_calculation": ["r²SCAN relaxation in a fixed cell for the elastic constants, 5 runs (8 atoms, 392 k-points): from 11 s (3 steps) to 52 s (5 steps) on 16 vCPUs, summing to 3.1 min.", "HSEsol relaxation in a fixed cell for the elastic constants, 4 runs (8 atoms, 75 k-points): from 2.6 min (3 steps) to 6.2 min (5 steps) on 16 vCPUs, summing to 16 min.", "r²SCAN single point for the elastic constants, 8 runs (8 atoms): from 8 s (75 k-points) to 35 s (392 k-points) on 4 vCPUs (Intel Xeon), summing to 2.6 min.", "Together these used 5.3 vCPU-hours."]}}